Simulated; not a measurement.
{"formula": "CrPdAu2", "space_group": "Fm-3m", "property": "altermagnetism and spin splitting", "method": {"name": "r²SCAN", "program": "dft", "known_error": "Its classing of a given order agreed with a second analysis for all 137 antiferromagnets in our tests, so it is as sure as the calculated order and structure."}, "notes": ["The values leave out spin–orbit coupling.", "The remaining notes are on the crystal's structure and ground state.", "r²SCAN puts the magnetic metals Cr, Fe and Co too low in energy beside many of their compounds, so one that has been made can seem unstable, most of all where that element is among its competing phases.", "r²SCAN can give a metal moments that are too large, or that the real one lacks, and can choose the wrong order."], "values": {"is_altermagnet": false, "largest_spin_moment_within_a_sphere_μB": 3.73}, "structure": {"cell": {"a": 6.419}, "sites": [["Cr", "4a", 0, 0, 0], ["Pd", "4b", 0.5, 0.5, 0.5], ["Au", "8c", 0.25, 0.25, 0.25]], "relaxed_in": "r²SCAN", "starting_structure": "a calculated one from the Open Quantum Materials Database"}, "ground_state": {"method": "r²SCAN", "program": "dft", "energy_above_hull_meV_per_atom": 34, "magnetic_order": "antiferromagnetic"}, "notes_on_the_results": {"notes": ["In the calculated order, spins are opposed in 2/3 of the Cr–Cr pairs at 4.54 Å and in none at 6.42 Å. The real crystal's pattern can be another.", "It isn't an altermagnet, since a translation takes one spin's atoms to the other's, which makes the two spins' bands the same at every k-point. None of the orders that were searched is one."]}}